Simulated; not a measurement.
{"material": "YAl₀.₅Sc₀.₅O₃/Na₀.₅Ag₀.₅SbO₃ on YAl₀.₅Sc₀.₅O₃(001)", "family": "junctions of perovskite oxides", "design": {"substrate": "YAl0.5Sc0.5O3", "face": "001", "first": "YAl0.5Sc0.5O3", "second": "Na0.5Ag0.5SbO3"}, "junction": "YAl₀.₅Sc₀.₅O₃/Na₀.₅Ag₀.₅SbO₃ on YAl₀.₅Sc₀.₅O₃(001)", "structure": "perovskite", "substrate": "YAl₀.₅Sc₀.₅O₃", "face": "(001)", "method": {"program": "dft", "version": "0.2.0 for most permittivities and relaxations of superlattices", "settings": "PAW at 520 eV. Each layer is relaxed in r²SCAN as a strained bulk crystal. Its band edges are those of a dielectric-dependent hybrid, which is PBE0 with its share of exact exchange set once to the inverse of the layer's electronic permittivity in r²SCAN. r²SCAN adds the shifts from a finer k-mesh and from spin–orbit coupling. The potentials at the atoms of an r²SCAN superlattice line up the two layers, whose middles are held while the interfaces relax, and the barriers are the mean of its two interfaces'."}, "check_against_measurements": {"summary": "The barrier for holes was compared with five measured junctions (Schafranek et al., 2011; Treske et al., 2015; Baniecki et al., 2017; Kim et al., 2019; Hoffmann et al., 2026), which are too few for a verdict. Two of the five are photoemission values that their authors think 0.3 and 0.4 eV too small, and two more junctions were left out since laboratories disagree. Its mean error was 0.58 eV in a value, more than the measured values' mean size of 0.34 eV, and 0.43 eV in a change between two junctions, which beats predicting no change (0.73 eV) only through one of the five. Two barriers calculated as 1.1 eV were measured as 0.16 and 0.30 eV, and one calculated as −0.54 eV as 0.15 eV. HSE06, which hadn't been chosen beforehand, did better on the same five, with 0.37 eV in a value and 0.16 eV in a change. The barrier for electrons did worse than predicting no change, with a mean error of 1.2 eV on six junctions, whose values were derived from valence offsets and gaps, or from tunnelling fits that their authors call underestimates (Kim et al., 2017 and 2019; Cho et al., 2021). Alloys and the gaps are unchecked.", "properties": {"barrier for holes": {"bar": "missed, with too few cases, an error in a change of 0.43 eV, against a bar of 0.35 and 0.73 for predicting no change, and an error in a value of 0.58 eV, against a bar of 0.17", "least_change_taken_as_resolved": "0.75 eV"}}, "failed": {"barrier for electrons": "an error in a change of 0.83 eV, against a bar of 0.13 and 0.27 for predicting no change"}}, "warnings": "An alloy is one small ordered cell, the interfaces are undoped, and the atoms don't vibrate. Whether a layer could be grown, or would relax its strain, separate or take another structure, is untested. Each bulk layer keeps a centre of inversion, so a ferroelectric is calculated unpolarised. The superlattice's free planes can polarise. In five junctions with a titanate, barring their moves in the plane changed the r²SCAN line-up by up to 0.05 eV. Relaxed in the DFT code's r²SCAN, eleven alloys' lattice constants lay from 0.1% below to 0.8% above the interpolated ones, so an alloy's strains can be out by that much. Two B cations in equal amounts are in rock-salt order, whose gap may be far from a random alloy's. The layers share an AO plane at one interface and a BO₂ plane at the other, and the barriers are the mean of the two. Those planes leave no charge even where the cations' valences differ, so any electron gas is left out.", "definitions": "The barrier for electrons is the second layer's conduction edge less the first's, and that for holes is the first's valence edge less the second's. Of the four methods, the last is the result, and the only one that the check against measurements speaks of. The substrate only sets the lattice in the plane. Strain is positive under tension, against a lattice that in an alloy is interpolated linearly between calculated ones.", "barriers_from_the_first_layer_into_the_second_eV": {"r²SCAN": {"electrons": -4.067, "holes": -0.699}, "HSE06": {"electrons": -4.51, "holes": -0.538}, "dielectric-dependent hybrid": {"electrons": -4.613, "holes": -0.754}, "that hybrid with spin–orbit coupling": {"electrons": -4.608, "holes": -0.79}}, "calculated_alignment": "straddling (type I)", "layers": [{"material": "YAl₀.₅Sc₀.₅O₃", "is_an_ordered_model_of_an_alloy": true, "strains_along_the_cell_vectors_in_the_plane_percent": [0.0, 0.0], "principal_strains_in_the_plane_percent": [0.0, 0.0], "strain_along_the_growth_percent": 0.09, "mean_bonds_A": {"Al–O": 1.92, "Sc–O": 2.082}, "mean_B_O_B_angles_degrees": {"in the plane": 146.5, "across the plane": 144.4}, "electronic_permittivity_r2scan": 4.13, "share_of_exact_exchange": 0.242, "orbitals_of_the_edges_r2scan": {"valence": {"O 2p": 0.97, "Y 4p": 0.006, "Y 4d": 0.021}, "conduction": {"O 2s": 0.02, "O 2p": 0.066, "Al 3p": 0.012, "Sc 3d": 0.536, "Y 4d": 0.365}}, "gap_eV": {"r²SCAN": 5.203, "HSE06": 6.432, "dielectric-dependent hybrid": 7.114, "that hybrid with spin–orbit coupling": 7.105}, "structure_before_relaxing_A": {"symbols": ["O", "O", "O", "O", "O", "O", "O", "O", "O", "O", "O", "O", "Al", "Sc", "Sc", "Al", "Y", "Y", "Y", "Y"], "cell": [[5.407, 0.0, 0.0], [0.0, 5.407, 0.0], [0.0, 0.0, 7.647]], "positions": [[1.216575, 1.486925, -0.191166], [3.920075, 1.216575, 0.191166], [1.486925, 4.190425, -0.191166], [4.190425, 3.920075, 0.191166], [0.270362, 0.0, 1.91175], [2.433138, 2.7035, 1.91175], [1.216575, 1.486925, 4.014666], [3.920075, 1.216575, 3.632334], [1.486925, 4.190425, 4.014666], [4.190425, 3.920075, 3.632334], [-0.270362, 0.0, 5.73525], [2.973862, 2.7035, 5.73525], [0.0, 0.0, 0.0], [2.7035, 2.7035, 0.0], [0.0, 0.0, 3.8235], [2.7035, 2.7035, 3.8235], [2.7035, 0.0, 1.91175], [0.0, 2.7035, 1.91175], [2.7035, 0.0, 5.73525], [0.0, 2.7035, 5.73525]]}, "structure_after_relaxing_A": {"symbols": ["O", "O", "O", "O", "O", "O", "O", "O", "O", "O", "O", "O", "Al", "Sc", "Sc", "Al", "Y", "Y", "Y", "Y"], "cell": [[5.407, 0.0, 0.0], [0.0, 5.407, 0.0], [0.070186, 0.0, 7.653584]], "positions": [[1.080658, 1.572011, 7.221539], [3.8633, 1.035122, 0.432727], [1.613886, 4.371878, 7.220857], [4.396529, 3.834989, 0.432044], [0.599071, 0.195125, 1.826536], [2.139522, 2.898625, 2.000256], [1.194893, 1.668378, 4.259519], [3.749064, 1.131489, 3.394748], [1.728122, 4.275511, 4.258836], [4.282293, 3.738622, 3.394065], [4.878115, -0.195125, 5.827048], [3.337664, 2.508375, 5.653327], [-0.0, -0.0, 0.0], [2.7035, 2.7035, 0.0], [0.035093, -0.0, 3.826792], [2.738593, 2.7035, 3.826792], [2.796183, -0.291913, 1.931367], [-0.05759, 2.411587, 1.895424], [2.681004, 0.291913, 5.722216], [0.127776, 2.995413, 5.758159]]}}, {"material": "Na₀.₅Ag₀.₅SbO₃", "is_an_ordered_model_of_an_alloy": true, "strains_along_the_cell_vectors_in_the_plane_percent": [-1.22, -1.22], "principal_strains_in_the_plane_percent": [-1.22, -1.22], "strain_along_the_growth_percent": 0.92, "mean_bonds_A": {"Sb–O": 1.98}, "mean_B_O_B_angles_degrees": {"in the plane": 152.0, "across the plane": 155.3}, "electronic_permittivity_r2scan": 4.77, "share_of_exact_exchange": 0.21, "orbitals_of_the_edges_r2scan": {"valence": {"O 2s": 0.006, "O 2p": 0.393, "Ag 4d": 0.597}, "conduction": {"O 2s": 0.204, "O 2p": 0.373, "Sb 5s": 0.313, "Na 3s": 0.044, "Ag 5s": 0.053, "Ag 4d": 0.01}}, "gap_eV": {"r²SCAN": 0.437, "HSE06": 1.384, "dielectric-dependent hybrid": 1.747, "that hybrid with spin–orbit coupling": 1.707}, "structure_before_relaxing_A": {"symbols": ["O", "O", "O", "O", "O", "O", "O", "O", "O", "O", "O", "O", "Sb", "Sb", "Sb", "Sb", "Na", "Ag", "Na", "Ag"], "cell": [[5.407, 0.0, 0.0], [0.0, 5.407, 0.0], [0.0, 0.0, 7.798411]], "positions": [[1.216575, 1.486925, -0.19497], [3.920075, 1.216575, 0.19497], [1.486925, 4.190425, -0.19497], [4.190425, 3.920075, 0.19497], [0.270336, 0.0, 1.949603], [2.433164, 2.7035, 1.949603], [1.216575, 1.486925, 4.094176], [3.920075, 1.216575, 3.704235], [1.486925, 4.190425, 4.094176], [4.190425, 3.920075, 3.704235], [-0.270336, 0.0, 5.848808], [2.973836, 2.7035, 5.848808], [0.0, 0.0, 0.0], [2.7035, 2.7035, 0.0], [0.0, 0.0, 3.899206], [2.7035, 2.7035, 3.899206], [2.7035, 0.0, 1.949603], [0.0, 2.7035, 1.949603], [2.7035, 0.0, 5.848808], [0.0, 2.7035, 5.848808]]}, "structure_after_relaxing_A": {"symbols": ["O", "O", "O", "O", "O", "O", "O", "O", "O", "O", "O", "O", "Sb", "Sb", "Sb", "Sb", "Na", "Ag", "Na", "Ag"], "cell": [[5.407, 0.0, 0.0], [0.0, 5.407, 0.0], [0.0, 0.0, 7.81223]], "positions": [[1.133792, 1.565881, 7.437479], [3.769833, 1.073714, 0.251395], [1.637167, 4.333286, 7.560836], [4.273208, 3.841119, 0.374752], [0.423747, 0.144848, 1.953058], [2.298775, 2.742206, 1.953058], [1.133792, 1.565881, 4.280867], [3.769833, 1.073714, 3.65472], [1.637167, 4.333286, 4.15751], [4.273208, 3.841119, 3.531364], [4.983253, -0.144848, 5.859173], [3.108225, 2.664794, 5.859173], [-0.0, -0.0, 0.0], [2.7035, 2.7035, 0.0], [-0.0, -0.0, 3.906115], [2.7035, 2.7035, 3.906115], [2.734788, -0.16988, 1.953058], [-0.003052, 2.576893, 1.953058], [2.672212, 0.16988, 5.859173], [0.003052, 2.830107, 5.859173]]}}], "superlattice": {"thicknesses_A": {"Na₀.₅Ag₀.₅SbO₃": 21.5, "YAl₀.₅Sc₀.₅O₃": 24.9}, "atoms_held": [1, 3, 6, 8, 11, 14, 17, 20, 23, 26, 29, 31, 34, 36, 39, 42, 45, 48, 51, 53, 56, 59, 63, 66, 70, 73, 76, 79, 82, 85, 89, 92, 95, 98, 102, 105, 108, 111, 115, 118], "structure_before_relaxing_A": {"symbols": ["O", "O", "O", "O", "O", "O", "O", "O", "O", "O", "O", "O", "O", "O", "O", "O", "O", "O", "O", "O", "O", "O", "O", "O", "O", "O", "O", "O", "O", "O", "O", "O", "O", "Sb", "Sb", "Sb", "Sb", "Sb", "Sb", "Sb", "Sb", "Sb", "Sb", "Sb", "Na", "Na", "Na", "Ag", "Ag", "Ag", "Na", "Na", "Ag", "Ag", "Ag", "O", "O", "O", "O", "O", "O", "O", "O", "O", "O", "O", "O", "O", "O", "O", "O", "O", "O", "O", "O", "O", "O", "O", "O", "O", "O", "O", "O", "O", "O", "O", "O", "O", "O", "O", "O", "O", "O", "O", "Al", "Al", "Al", "Sc", "Sc", "Sc", "Sc", "Sc", "Sc", "Sc", "Al", "Al", "Al", "Y", "Y", "Y", "Y", "Y", "Y", "Y", "Y", "Y", "Y", "Y", "Y", "Y"], "cell": [[5.407, 0.0, 0.0], [0.0, 5.407, 0.0], [0.228104, 0.0, 46.357781]], "positions": [[1.361896, 1.565881, 45.983029], [1.133792, 1.565881, 7.437479], [1.133792, 1.565881, 15.249709], [3.769833, 1.073714, 8.063625], [3.769833, 1.073714, 15.875855], [1.865271, 4.333286, 46.106386], [1.637167, 4.333286, 7.560836], [1.637167, 4.333286, 15.373066], [4.273208, 3.841119, 8.186982], [4.273208, 3.841119, 15.999212], [0.423747, 0.144848, 1.953058], [0.423747, 0.144848, 9.765288], [0.423747, 0.144848, 17.577518], [2.298775, 2.742206, 1.953058], [2.298775, 2.742206, 9.765288], [2.298775, 2.742206, 17.577518], [1.133792, 1.565881, 4.280867], [1.133792, 1.565881, 12.093097], [1.133792, 1.565881, 19.905327], [3.769833, 1.073714, 3.65472], [3.769833, 1.073714, 11.46695], [3.769833, 1.073714, 19.27918], [1.637167, 4.333286, 4.15751], [1.637167, 4.333286, 11.96974], [1.637167, 4.333286, 19.78197], [4.273208, 3.841119, 3.531364], [4.273208, 3.841119, 11.343594], [4.273208, 3.841119, 19.155824], [4.983253, 5.262152, 5.859173], [4.983253, 5.262152, 13.671403], [3.108225, 2.664794, 5.859173], [3.108225, 2.664794, 13.671403], [3.108225, 2.664794, 21.483633], [-0.0, -0.0, -0.0], [5.407, -0.0, 7.81223], [5.407, -0.0, 15.62446], [2.7035, 2.7035, 7.81223], [2.7035, 2.7035, 15.62446], [5.407, -0.0, 3.906115], [5.407, -0.0, 11.718345], [5.407, -0.0, 19.530575], [2.7035, 2.7035, 3.906115], [2.7035, 2.7035, 11.718345], [2.7035, 2.7035, 19.530575], [2.734788, 5.23712, 1.953058], [2.734788, 5.23712, 9.765288], [2.734788, 5.23712, 17.577518], [5.403948, 2.576893, 1.953058], [5.403948, 2.576893, 9.765288], [5.403948, 2.576893, 17.577518], [2.672212, 0.16988, 5.859173], [2.672212, 0.16988, 13.671403], [5.410052, 2.830107, 5.859173], [5.410052, 2.830107, 13.671403], [5.410052, 2.830107, 21.483633], [1.028018, 1.572011, 22.964984], [1.098204, 1.572011, 30.618568], [1.16839, 1.572011, 38.272152], [3.880846, 1.035122, 23.829756], [3.951032, 1.035122, 31.48334], [4.021218, 1.035122, 39.136924], [3.8633, 1.035122, 0.432727], [1.561246, 4.371878, 22.964302], [1.631432, 4.371878, 30.617886], [1.701618, 4.371878, 38.27147], [4.414075, 3.834989, 23.829073], [4.484261, 3.834989, 31.482657], [4.554447, 3.834989, 39.136241], [4.396529, 3.834989, 0.432044], [0.616617, 0.195125, 25.223565], [0.686803, 0.195125, 32.877149], [0.756989, 0.195125, 40.530733], [2.157068, 2.898625, 25.397285], [2.227254, 2.898625, 33.050869], [2.29744, 2.898625, 40.704453], [1.212439, 1.668378, 27.656548], [1.282625, 1.668378, 35.310132], [1.352811, 1.668378, 42.963716], [3.76661, 1.131489, 26.791777], [3.836796, 1.131489, 34.445361], [3.906982, 1.131489, 42.098945], [1.745668, 4.275511, 27.655865], [1.815854, 4.275511, 35.309449], [1.88604, 4.275511, 42.963033], [4.299839, 3.738622, 26.791094], [4.370025, 3.738622, 34.444678], [4.440211, 3.738622, 42.098262], [4.825475, 5.211875, 21.570493], [4.895661, 5.211875, 29.224077], [4.965847, 5.211875, 36.877661], [5.036033, 5.211875, 44.531245], [3.35521, 2.508375, 29.050356], [3.425396, 2.508375, 36.70394], [3.495582, 2.508375, 44.357524], [5.424546, 0.0, 23.397029], [5.494732, 0.0, 31.050613], [5.564918, 0.0, 38.704197], [2.721046, 2.7035, 23.397029], [2.791232, 2.7035, 31.050613], [2.861418, 2.7035, 38.704197], [2.7035, 2.7035, 0.0], [5.459639, 0.0, 27.223821], [5.529825, 0.0, 34.877405], [5.600011, 0.0, 42.530989], [2.756139, 2.7035, 27.223821], [2.826325, 2.7035, 34.877405], [2.896511, 2.7035, 42.530989], [2.813729, 5.115087, 25.328396], [2.883915, 5.115087, 32.98198], [2.954101, 5.115087, 40.635564], [5.366956, 2.411587, 25.292453], [5.437142, 2.411587, 32.946037], [5.507328, 2.411587, 40.599621], [2.628364, 0.291913, 21.465661], [2.69855, 0.291913, 29.119245], [2.768736, 0.291913, 36.772829], [2.838922, 0.291913, 44.426413], [0.145322, 2.995413, 29.155188], [0.215508, 2.995413, 36.808772], [0.285694, 2.995413, 44.462356]]}, "structure_after_relaxing_A": {"symbols": ["O", "O", "O", "O", "O", "O", "O", "O", "O", "O", "O", "O", "O", "O", "O", "O", "O", "O", "O", "O", "O", "O", "O", "O", "O", "O", "O", "O", "O", "O", "O", "O", "O", "Sb", "Sb", "Sb", "Sb", "Sb", "Sb", "Sb", "Sb", "Sb", "Sb", "Sb", "Na", "Na", "Na", "Ag", "Ag", "Ag", "Na", "Na", "Ag", "Ag", "Ag", "O", "O", "O", "O", "O", "O", "O", "O", "O", "O", "O", "O", "O", "O", "O", "O", "O", "O", "O", "O", "O", "O", "O", "O", "O", "O", "O", "O", "O", "O", "O", "O", "O", "O", "O", "O", "O", "O", "O", "Al", "Al", "Al", "Sc", "Sc", "Sc", "Sc", "Sc", "Sc", "Sc", "Al", "Al", "Al", "Y", "Y", "Y", "Y", "Y", "Y", "Y", "Y", "Y", "Y", "Y", "Y", "Y"], "cell": [[5.407, 0.0, 0.0], [0.0, 5.407, 0.0], [0.228104, 0.0, 46.357781]], "positions": [[1.252642, 1.479944, 45.795623], [1.133792, 1.565881, 7.437479], [1.135814, 1.557313, 15.247091], [3.769833, 1.073714, 8.063625], [3.775962, 1.078541, 15.884972], [1.723167, 4.278015, 45.820492], [1.637167, 4.333286, 7.560836], [1.636078, 4.328941, 15.364792], [4.273208, 3.841119, 8.186982], [4.262266, 3.842858, 15.996724], [0.4529, 0.135259, 1.963781], [0.423747, 0.144848, 9.765288], [0.443371, 0.129483, 17.57773], [2.308443, 2.819148, 2.054948], [2.298775, 2.742206, 9.765288], [2.262928, 2.755392, 17.559211], [1.145474, 1.568481, 4.315093], [1.133792, 1.565881, 12.093097], [1.169595, 1.492953, 19.963366], [3.804882, 1.107499, 3.667435], [3.769833, 1.073714, 11.46695], [3.711046, 0.998206, 19.237751], [1.640946, 4.361475, 4.24151], [1.637167, 4.333286, 11.96974], [1.663107, 4.336132, 19.851956], [4.294495, 3.863938, 3.553755], [4.273208, 3.841119, 11.343594], [4.288935, 3.796726, 19.063374], [4.962356, 5.275012, 5.882892], [4.983253, 5.262152, 13.671403], [3.124904, 2.662009, 5.876318], [3.108225, 2.664794, 13.671403], [3.127858, 2.569244, 21.360362], [-0.065828, -0.039393, 0.060837], [5.407, 0.0, 7.81223], [5.406411, -0.009519, 15.617693], [2.7035, 2.7035, 7.81223], [2.702159, 2.699654, 15.60669], [5.417913, 0.014627, 3.94534], [5.407, 0.0, 11.718345], [5.374751, -0.035021, 19.519851], [2.705208, 2.728526, 3.938727], [2.7035, 2.7035, 11.718345], [2.715416, 2.689248, 19.475602], [2.726477, 5.242739, 2.077999], [2.734788, 5.23712, 9.765288], [2.729826, 5.20834, 17.52461], [5.418266, 2.577947, 1.946334], [5.403948, 2.576893, 9.765288], [5.393819, 2.524595, 17.550363], [2.676179, 0.198131, 5.885799], [2.672212, 0.16988, 13.671403], [5.418251, 2.843895, 5.868081], [5.410052, 2.830107, 13.671403], [5.42672, 2.844751, 21.676383], [1.145324, 1.481557, 23.065056], [1.098204, 1.572011, 30.618568], [1.163779, 1.569797, 38.26682], [3.922125, 1.044976, 23.732673], [3.951032, 1.035122, 31.48334], [4.016127, 1.025218, 39.117901], [3.630845, 0.842301, 0.205308], [1.661838, 4.441947, 23.145152], [1.631432, 4.371878, 30.617886], [1.702691, 4.367267, 38.264659], [4.38593, 3.917656, 23.912961], [4.484261, 3.834989, 31.482657], [4.551899, 3.826522, 39.120455], [4.460253, 3.635621, 0.174951], [0.601183, 0.211273, 25.282711], [0.686803, 0.195125, 32.877149], [0.750854, 0.176913, 40.485057], [2.174592, 2.89527, 25.417535], [2.227254, 2.898625, 33.050869], [2.299766, 2.881067, 40.6735], [1.224605, 1.674074, 27.676685], [1.282625, 1.668378, 35.310132], [1.329424, 1.642808, 42.883418], [3.775895, 1.146972, 26.788898], [3.836796, 1.131489, 34.445361], [3.896874, 1.103942, 42.070949], [1.751029, 4.279439, 27.667079], [1.815854, 4.275511, 35.309449], [1.875184, 4.25982, 42.890163], [4.314955, 3.739901, 26.822594], [4.370025, 3.738622, 34.444678], [4.445754, 3.70167, 42.080578], [4.893567, 5.235388, 21.420557], [4.893035, 5.217055, 29.23935], [4.965847, 5.211875, 36.877661], [5.030438, 5.196167, 44.432358], [3.361054, 2.508406, 29.062087], [3.425396, 2.508375, 36.70394], [3.433976, 2.492383, 44.319073], [5.486585, -0.021965, 23.475944], [5.494732, 0.0, 31.050613], [5.558841, -0.006957, 38.677808], [2.715414, 2.729709, 23.423575], [2.791232, 2.7035, 31.050613], [2.861483, 2.696152, 38.68422], [2.692723, 2.673901, 0.107463], [5.460321, 0.012682, 27.245235], [5.529825, 0.0, 34.877405], [5.606432, -0.030543, 42.444475], [2.768094, 2.711645, 27.238715], [2.826325, 2.7035, 34.877405], [2.877879, 2.686563, 42.496229], [2.819138, 5.131661, 25.32195], [2.883915, 5.115087, 32.98198], [2.944794, 5.096905, 40.6005], [5.380739, 2.435152, 25.301156], [5.437142, 2.411587, 32.946037], [5.510339, 2.393376, 40.563268], [2.644691, 0.273432, 21.652883], [2.69773, 0.295583, 29.122673], [2.768736, 0.291913, 36.772829], [2.826304, 0.296057, 44.362304], [0.147366, 3.002126, 29.152414], [0.215508, 2.995413, 36.808772], [0.219956, 2.941785, 44.359191]]}}, "run_times": ["r²SCAN relaxation of a strained layer in the DFT code, 4 runs (20 atoms): 24 to 68 s each on 16 vCPUs (AMD EPYC, Intel Xeon).", "r²SCAN bands and permittivity of a strained layer in the DFT code, 2 runs (20 atoms): 52 to 66 s each on 16 vCPUs (AMD EPYC).", "r²SCAN, HSE06, dielectric-dependent hybrid and spin–orbit levels of a strained layer in the DFT code, 2 runs (20 atoms): 81 to 161 s each on 16 vCPUs (AMD EPYC, Intel Xeon).", "r²SCAN relaxation of the superlattice (120 atoms): 169 s on 16 vCPUs (AMD EPYC)."]}